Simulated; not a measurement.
{"formula": "Cu2InF8", "space_group": "I422", "property": "plasma frequency and Fermi velocity", "method": {"name": "r²SCAN", "program": "The DFT code and BoltzTraP2 26.3.1", "known_error": "In our tests on 28 metals, its plasma frequencies missed the measured ones by 13% in the median and were mostly too high, most of all in the magnets Fe and FeSn, at 1.7 and 2.6 times the measured."}, "notes": ["BoltzTraP2 interpolated the bands from 380 irreducible k-points. The sums over the Fermi surface are at 300 K, without spin–orbit coupling. The plasma frequency is Drude's, unscreened. All electrons are taken to have one mean free path λ, which isn't calculated. Correlations that make electrons heavier are left out.", "These are the figures of the magnetic order that is given, and can change much with that order.", "The remaining notes are on the crystal's structure and ground state.", "Without a U, r²SCAN can turn an insulating oxide or halide with moments into a metal.", "r²SCAN can give a metal moments that are too large, or that the real one lacks, and can choose the wrong order."], "values": {"plasma_frequency_eV": 1.07, "rms_fermi_velocity_1e5_m_per_s": 1.14, "resistivity_times_mean_free_path_1e-16_ohm_m2": 52.8, "lowest_plasma_frequency_eV": 0.9, "highest_plasma_frequency_eV": 1.34, "resistivity_times_mean_free_path_along_best_axis_1e-16_ohm_m2": 36.7, "resistivity_times_mean_free_path_along_worst_axis_1e-16_ohm_m2": 67.5, "spin_polarisation_of_current_percent": 100}, "structure": {"cell": {"a": 5.256, "c": 9.776}, "sites": [["Cu", "4d", 0, 0.5, 0.25], ["In", "2a", 0, 0, 0], ["F", "16k", 0.1618, 0.3088, 0.8785]], "relaxed_in": "r²SCAN", "starting_structure": "a calculated one from the Alexandria database"}, "ground_state": {"method": "r²SCAN", "program": "dft", "energy_above_hull_meV_per_atom": 93, "magnetic_order": "ferromagnetic"}, "notes_on_the_results": {"notes": ["The plasma frequency is 0.90 eV in the ab plane and 1.34 along c, with a root mean square of 1.07.", "The resistivity times λ is 67.5 × 10⁻¹⁶ Ω m² in the ab plane and 36.7 along c, with a harmonic mean of 52.8.", "The mean plasma frequency is 1.07 eV for the majority spin and 0.00 eV for the minority spin, which add in squares. In these sums the two spins have 0.41 and 0.00 states per eV and atom. With one relaxation time, the current's spin polarisation is 100%, in favour of the majority spin.", "The remaining notes are on the crystal's structure and ground state.", "The ground state's Fermi level lies about 0.3 eV above a gap of about 0.3 eV, with 1 electron between them for every 11 atoms, and about 0.3 eV below a gap of about 0.8 eV, with 1 hole between them for every 11 atoms."]}, "run_times": {"this_property": ["r²SCAN single point with band energies, 5 runs (11 atoms, 1,024 k-points, spin-polarised): from 21 s (bands at 66 k-points) to 44 s (bands at 320 k-points) on 16 vCPUs (AMD EPYC), summing to 2.7 min.", "BoltzTraP2, band interpolation and Boltzmann transport, 3 runs (11 atoms, 2 bands): from 2 s (153 irreducible k-points) to 4 s (380 irreducible k-points) on 4 vCPUs (AMD EPYC), summing to 9 s.", "Together these used 43 vCPU-minutes."]}}